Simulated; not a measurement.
{"formula": "TiV4Ga", "space_group": "Cmmm", "property": "optical response and colour of a metal", "method": {"name": "r²SCAN", "program": "dft", "known_error": "In our tests on 21 metals, its reflectance near 633 nm missed the measured one by 4 percentage points in the median, but by 19 to 28 in copper, TiN and AuAl₂, and in an earlier test by 38 in VN."}, "notes": ["The spectrum is that of independent particles, without local fields or spin–orbit coupling. The free electrons' damping isn't calculated, but taken as 0.1 eV. The transitions between bands are smeared by 0.1 eV, and their lifetimes, which would smooth peaks and dips, are left out.", "A reflectance is a flat surface's at normal incidence, and the colour is that of its mirror reflection in daylight. They and ε are means over polarisations. The film is free-standing and has that mean ε, and the sunlight is AM1.5G. The sphere is far smaller than the wavelength, and a value for a range is a mean over photon energy. The dip is the lowest clear local minimum from 390 to 750 nm, and its place is only rough.", "These are the figures of the magnetic order that is given, and can change much with that order. The plasma energy and colour can be far off if the moments are false.", "The lowest plasmon is taken as the first energy at which ε₁ rises through zero with an ε₂ under 2, or under 5 if that zero is sharp. The strongest peak of energy loss can lie far higher. Over 8 eV ε₁ often grazes zero, so the plasmon can be many eV wide, and another zero could have counted. Its energy hasn't been tested against measurement.", "The remaining notes are on the crystal's structure and ground state.", "r²SCAN can give a metal moments that are too large, or that the real one lacks, and can choose the wrong order."], "structure": {"cell": {"a": 4.419, "b": 9.009, "c": 4.378}, "sites": [["Ti", "2a", 0, 0, 0], ["V", "4i", 0, 0.3199, 0], ["V", "4j", 0, 0.1776, 0.5], ["Ga", "2c", 0.5, 0, 0.5]], "relaxed_in": "r²SCAN", "starting_structure": "a calculated one from the Alexandria database"}, "values": {"unscreened_plasma_energy_of_free_electrons_eV": 2.05, "least_unscreened_plasma_energy_over_polarisations_eV": 1.88, "polarisation_of_plasmon_and_onset": "along c", "lowest_plasmon_eV": 18.95, "interband_onset_eV": null, "reflectance_percent": {"450 nm": 55, "550 nm": 50, "633 nm": 54, "650 nm": 56}, "permittivity_at_633_nm": {"ε1": 1.5, "ε2": 22}, "dip_in_reflectance": {"wavelength_nm": 570, "reflectance_percent": 49}, "interband_ε2": {"0.5 eV": 30, "0.75 eV": 57, "1 eV": 55, "1.25 eV": 40, "1.5 eV": 36, "2 eV": 20, "3 eV": 25, "5 eV": 9.6}, "colour_CIELAB": {"L*": 77, "a*": 2, "b*": -4, "C*": 4}, "sunlight_absorbed_by_an_opaque_piece_percent": 42, "daylight_through_a_10_nm_film_percent": 20, "width_of_hyperbolic_range_eV": 0.0, "absorption_of_a_small_sphere_in_water_um2_per_um3": {"400 to 700 nm": 9.8, "700 to 1350 nm": 3.5}, "mean_interband_ε2_from_800_to_2500_nm": 47}, "ground_state": {"method": "r²SCAN", "program": "dft", "energy_above_hull_meV_per_atom": 73, "magnetic_order": "antiferromagnetic"}, "notes_on_the_results": {"notes": ["The free electrons' plasma energy is 2.05 eV (1.9 along a, 2.0 along b and 2.2 along c). The plasmon is given for light polarised along c, where the crystal conducts best. That polarisation's ε₁ first rises through zero at 0.23 eV, but with an ε₂ of 46 that is too damped to count as a plasmon. The lowest zero that is sharp, or has little loss, is the plasmon at 18.95 eV.", "Up to 8 eV, the mean ε₂ of the transitions between bands has local peaks of 58 at 0.8 eV and 26 at 2.8 eV. For light polarised along c, the ε₂ of the transitions between bands is already over 1 at 0.3 eV, the lowest energy that is looked at, so no onset is given. A clear window, in which it stays under 1 just above the plasmon, is looked for only where the plasmon lies under 5 eV.", "At 633 nm, by axis, ε is 5.6 + 19i along a, −3.0 + 26i along b and 1.8 + 20i along c. Depending on the polarisation, it reflects 49% along a, 60% along b and 53% along c, a contrast of 11 points.", "The absorption of a small sphere of it in water has no strong, clear peak between 0.5 and 5 eV, but rises to 54 μm² per μm³ by 5 eV. The sphere's plasmon needs ε₁ near −3.5 and a small ε₂.", "From 2.90 eV to 3.34 eV, ε₁ is negative for one polarisation and positive for another, and that is the widest of several such stretches. But to count as hyperbolic it has to be larger in size than ε₂ in both, and no such range is 0.05 eV wide. Within that stretch it comes nearest at 2.97 eV, where ε is −2.1 + 26i along a, 1.9 + 22i along b and −0.09 + 28i along c."]}, "run_times": {"this_property": ["r²SCAN single point with independent-particle optics (6 atoms, 1,024 k-points, 512-point k-mesh for the optics, 92 bands, k·p interpolation between the k-points, spin-polarised): 3.0 min on 4 vCPUs (AMD EPYC)."]}}